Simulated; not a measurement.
{"formula": "NaBi2ScO6", "space_group": "R3", "property": "refractive index and optical absorption", "method": {"name": "r²SCAN by independent particles, moved to HSE06's gap, without excitons, local fields, phonons or spin–orbit coupling", "program": "dft", "known_error": "In our tests on 54 crystals with direct gaps over 1.2 eV, it missed the refractive index measured below the gap by 3% on average, while Abbe numbers were about a quarter too high, and absorption near the edge was often only half the measured."}, "notes": ["If p, d or f levels of Bi form a band edge, spin–orbit coupling mixes them, which can brighten a weak or forbidden transition, though not one that parity forbids, and can shrink the spread between polarisations.", "The onsets share the error of HSE06's gap. In our tests on 150 semiconductors to which it gave 1 to 4 eV, HSE06 missed the measured gap by 0.3 eV on average, and was up to about 1 eV too narrow in ionic ones.", "Coordinates of k are in the reciprocal axes of the conventional cell.", "The remaining notes are on the crystal's structure and ground state.", "The gap in r²SCAN is typically 20 to 30% too narrow, by our tests."], "caution": "Some of these results are doubtful; see the notes after them.", "structure": {"cell": {"a": 5.603, "c": 15.489}, "sites": [["Na", "3a", 0, 0, 0], ["Bi", "3a", 0, 0, 0.2128], ["Bi", "3a", 0, 0, 0.725], ["Sc", "3a", 0, 0, 0.5172], ["O", "9b", 0.021, 0.3812, 0.7912], ["O", "9b", 0.0643, 0.708, 0.2767]], "relaxed_in": "r²SCAN", "starting_structure": "a calculated one from the Alexandria database"}, "values": {"refractive_index_at_long_wavelengths": 2.33, "electronic_permittivity": 5.42, "refractive_index_at_589_nm": 2.6, "refractive_index_at_589_nm_by_polarisation": {"across c": 2.58, "along c": 2.68}, "birefringence_at_long_wavelengths": 0.034, "birefringence_at_589_nm": 0.096, "abbe_number": null, "onset_of_direct_absorption_at_1_per_μm_eV": 1.79, "onset_above_band_gap_eV": 0.03, "onset_of_direct_absorption_at_10_per_μm_eV": 2.61, "direct_absorption_at_589_nm_per_μm": 4.4, "efficiency_of_an_ideal_solar_cell_0.5_μm_thick_by_direct_absorption_percent": 26.1}, "ground_state": {"method": "r²SCAN", "program": "dft", "energy_above_hull_meV_per_atom": 36, "magnetic_order": "none"}, "notes_on_the_results": {"notes": ["Every transition is moved up by 0.65 eV, which makes the least direct gap 1.78 eV, as in HSE06. That is also its band gap, to within 0.02 eV.", "The transition across r²SCAN's least direct gap, at the zone-boundary point k = (0, 0, 1.5), is weak: its Kane energy 2|p|²/m is 0.80 eV, as a mean over polarisations (0.00 across c and 2.4 along c). The first transition at that point whose mean Kane energy is 1 eV or more lies 1.81 eV higher.", "Some polarisation reaches 1 per μm at 1.78 eV, and at 2.36 eV all of them do, a spread of 0.58 eV. By axis, it is first reached at 2.36 eV across c and 1.78 eV along c.", "Up to 9 eV, the mean ε₂, smoothed by 0.1 eV, has peaks of 5.6 at 2.8 eV, 5.6 at 4.1 eV, 4.3 at 5.5 eV and 7.3 at 7.2 eV.", "Light of 589 nm lies above the direct gap, so the index there is the real part of a complex one, which we haven't tested and which can change fast with the wavelength. The mean index rises by 0.2121 from 656 to 486 nm, for an Abbe number of 7.6, which doesn't count, since the crystal absorbs at or near those wavelengths.", "Sunlight (AM1.5G) offers 20.7 mA/cm² above the band gap of 1.76 eV, of which a film 500 nm thick on a mirror, with no reflection at its front, absorbs 19.4. With only the radiative loss of a perfect absorber with that gap, a film's efficiency would be 26.1%.", "Spin–orbit coupling, which is left out, narrows the least direct gap by 0.05 eV, and may move the onsets by as much."]}, "run_times": {"this_property": ["HSE06 single point with band energies (10 atoms, 100 k-points, bands at 4 k-points): 36 s on 16 vCPUs (Intel Xeon).", "r²SCAN single point with independent-particle optics (10 atoms, 5×5×5 k-mesh, 79 bands, k·p interpolation between the k-points): 54 s on 4 vCPUs (Intel Xeon).", "r²SCAN single point with independent-particle optics (10 atoms, 5×5×5 k-mesh, 1 k-point for the optics, 19 empty bands): 22 s on 4 vCPUs (Intel Xeon).", "Together these used 15 vCPU-minutes."]}}